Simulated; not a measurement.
{"reaction": "[Hf(C₂H₃O₂)(OH)(H₂O)₄]²⁺ + C₂H₄O₂ ⇌ [Hf(C₂H₃O₂)₂(H₂O)₄]²⁺ + H₂O", "what": "Exchange of hydroxide, oxide or water for C₂H₄O₂, to give Hf(IV) with 2 × acetate, at a net charge of +2", "ligand": {"name": "acetate", "as_a_neutral_molecule": "C₂H₄O₂", "SMILES_without_its_movable_protons,_and_with_its_donors_numbered": "[O-:1]C(C)=[O:2]"}, "about": "An equilibrium in water at 25 °C and infinite dilution, of the sort that decides what wet etches, cleans and polishes dissolve and keep in solution. A complex here has one central atom, and is given in its lowest form found, with whatever number of bound waters that has. Ions and ligands are crossed to fill series, so many of these species would really precipitate, polymerise or react further, or form too slowly to be seen, and none of that is considered.", "series": ["Exchange of hydroxide, oxide or water for C₂H₄O₂, to give M(IV) with 2 × acetate, at a net charge of +2", "Exchange of hydroxide, oxide or water for L, with a charge of 0, to give Hf(IV) with 2 × L, at a net charge of +2", "Exchange of hydroxide, oxide or water for C₂H₄O₂, to give Hf(IV) with n × acetate, at a net charge of +2", "Exchange of hydroxide, oxide or water for C₂H₄O₂, to give Hf(IV) with 2 × acetate, at a net charge of q"], "method": {"solvent": "There are two models of the water, both inside a continuum. The fuller one gives each solute 12 explicit outer waters, beyond any that are bound to its centre. The other has no outer waters. The continuum has no hydrogen bonds, and hydrates small or highly charged ions too weakly, so without outer waters a reaction that neutralises charge is often too favourable by many powers of ten.", "structures": "The learned potential OrbMol-v2, with a cheap continuum and corrections from DFT, searched the number of bound waters, the donors, the protons' places, the shape and the conformation. The lowest forms were then relaxed in B3LYP-D4 by PySCF, in C-PCM water with SMD's radii, with def2-SVP on H to F, def2-TZVP on heavier atoms (less the main groups' f functions), and diffuse functions on N, chalcogens and halogens. They were ranked by their free energy in ωB97M-V, the main method, less 8 kJ/mol for each bound water, which is our estimate of its gain from outer waters. The lowest was given outer waters, as were any close second and any likely form with one or two more bound waters, which may last only among outer ones. The lowest of those was then taken, by that method and the potential's vibrations, or by DFT's own where those were in doubt. It's used in every method. The model with no outer waters uses the form from which that cluster was begun, which needn't be its own lowest. Except under its clusters, a species is described below as it is with no outer waters.", "outer_waters": "The learned potential searched about 250 arrangements of the outer waters on that form, and B3LYP-D4 relaxed the whole of the likeliest cluster in which the solute keeps its protons and ligands. Its vibrations are from one-sided differences of DFT's forces, less the potential's estimate of their anharmonic error. A solute X has the chemical potential of X(H₂O)₁₂, less that of (H₂O)₁₂ at a twelfth of the liquid's concentration. One minimum so stands for the liquid's many arrangements. Bound waters may come off as it relaxes, which leaves more than 12 outer ones, and those further ones are subtracted at water's own chemical potential. The solute's conformation isn't searched again among the waters, so it may keep an inner hydrogen bond that they would really open. A free ligand, or an ion with only water's ligands, usually has the mean of two or three independent searches. Any CCSD(T) value with outer waters is ωB97M-V's, plus what CCSD(T) changes in the reaction without them, in which each proton is for this counted as H₃O⁺ less H₂O. There is none if a species has another form among the waters.", "free_energies": "All methods share the terms for nuclear motion: a rigid rotor with B3LYP-D4's unscaled harmonic vibrations, from differences of its forces, with Grimme's free-rotor entropy for modes under about 100 cm⁻¹. Small imaginary wavenumbers, which waters' nearly free turns often give, count as real. The terms include the spin's multiplicity and the symmetry number, which for a complex and its clusters is that of its donors on the nearest ideal polyhedron, halved if it's chiral and its ligand isn't. A linear complex has the whole molecule's, if that is larger. Other forms, conformers and orbital degeneracy aren't counted. Solutes are at 1 mol/L, and water is the pure liquid.", "stand_ins": "So it searched again, with a closed-shell element standing in for the centre, for the outer waters of [Hf(C₂H₃O₂)(OH)(H₂O)₄]²⁺, and for the outer waters of [Hf(C₂H₃O₂)₂(H₂O)₄]²⁺. DFT relaxed both results with the real element, and the second was taken if it was clearly lower or a new form.", "energies": "Final energies are single points by PySCF, in the def2-TZVPD basis with density fitting, in SMD's continuum of water at 25 °C, with SMD18's radii for Br and I and at least 2 Å for each metal. Elements past Kr have def2's scalar-relativistic core potentials, and there is no other relativity, no spin–orbit coupling and no counterpoise correction. The second continuum is C-PCM, with 1.2 times the van der Waals radii (1.32 Å for H, and at least 2.4 Å for metals) and no surface tensions. The values in a vacuum are on the same structures. There most ions with two or more negative charges don't bind their last electrons, which only the basis holds in. CCSD(T) is a composite estimate of its basis limit in a vacuum, with ωB97M-V's solvation energy added: Hartree–Fock in quadruple zeta, MP2's correlation extrapolated from triple and quadruple zeta (both by PySCF), and Psi4's DLPNO-CCSD(T) less its local MP2 in triple zeta, with its normal cut-offs, but for a tight one on pairs and looser ones on triples. The bases are jun-cc-pV(n+d)Z for H, B to F and Al to Cl, cc-pwCVnZ for the d block, and aug-cc-pwCVnZ less its highest diffuse shell for the heavier p block, with core potentials from Cu on. The d block's outer cores and the heavier p block's d shells are correlated, and other cores are frozen. On 14 small reactions of ours, the local approximation was 0.014 eV (0.6% of their mean size) from canonical CCSD(T) on average, and at most 0.04 eV (3%), and bound every complex a little too weakly.", "water": "With outer waters, a water molecule's chemical potential is the step from (H₂O)₁₂ to (H₂O)₁₃, by the means of about 16 searches of each. Without them, it's that of one molecule in the continuum, at 55.34 mol/L.", "properties": "Charges, spins and Wiberg's bond orders are of ωB97M-V's orbitals in SMD, in intrinsic atomic orbitals that are built on the free atoms' Hartree–Fock orbitals. The frontier levels are that calculation's too, where the lowest empty one is often a diffuse state, and the dipole is about the centre of mass.", "tests": "Of 464 species that were searched again with twice the starts, 13 came out over 14 kJ/mol lower with outer waters, which is 2.5 powers of ten in a constant, and 13 as much higher. The largest fall was 25 kJ/mol. Of 925 searches of outer waters on ions that had several, 1 ended over 25 kJ/mol above their middle one, or the lower of two. Such a stray is left out, but wouldn't be noticed in a complex with a ligand, which nearly always has only one. In 189 reactions with no outer waters, ωB97M-V/def2-QZVPPD was 2.9 kJ/mol from the main method on average (4.2% of their free energies' mean size). In 189 reactions with no outer waters, ωB97M-V by Psi4 was 0.9 kJ/mol from the main method on average (1.3% of their free energies' mean size).", "runs": "The runs below include those on rival forms, whose warnings needn't apply to the forms that are used."}, "results": [{"model": "with 12 outer waters", "equation": "[Hf(C₂H₃O₂)(OH)(H₂O)₄]²⁺ + C₂H₄O₂ ⇌ [Hf(C₂H₃O₂)₂(H₂O)₄]²⁺ + H₂O", "known_error": "We found too few measured constants of this sort to check it. As a rough guide, this is the check of our binding constants. Against 553 binding constants that were measured, or follow from measured constants, ωB97M-V's values with 12 outer waters were 2.5 powers of ten off on average (50% of their mean size), with a mean error of +1.8.", "scatter": "Independent searches of one solute's outer waters scatter by about 6 kJ/mol, which here is a standard deviation of about 1.5 in the value.", "log₁₀ K of exchange": {"ωB97M-V": 4.4, "PBE0-D3(BJ)": 3.8, "r²SCAN-D4": 3.8, "CCSD(T)": 3.4}, "agreement": "The 4 methods agree in sign, and span 1.0, or 23% of ωB97M-V's value. They share the structures and the model of the water, whose errors aren't in that spread."}, {"model": "with no outer waters", "equation": "[Hf(C₂H₃O₂)(OH)(H₂O)₄]²⁺ + C₂H₄O₂ ⇌ [Hf(C₂H₃O₂)₂(H₂O)₄]²⁺ + H₂O", "known_error": "We found too few measured constants of this sort to check it. As a rough guide, this is the check of our binding constants. Against 553 binding constants that were measured, or follow from measured constants, ωB97M-V's values with no outer waters were 9.3 powers of ten off on average (185% of their mean size), with a mean error of +9.3.", "log₁₀ K of exchange": {"ωB97M-V": 1.9, "PBE0-D3(BJ)": 1.0, "r²SCAN-D4": 1.9, "LC-ωPBE-D3(BJ)": 1.5, "CCSD(T)": 1.0}, "agreement": "The 5 methods agree in sign, and span 0.9, or 47% of ωB97M-V's value. They share the structures and the model of the water, whose errors aren't in that spread.", "in_another_continuum": {"ωB97M-V in C-PCM": 1.2}}], "free_energy's_parts_kJ_per_mol": {"ωB97M-V energy in a vacuum": -85.8, "ωB97M-V SMD solvation": 46.1, "B3LYP-D4 nuclear motion, with spin and symmetry": 28.7, "total with no outer waters": -11.0, "ωB97M-V change to the model with outer waters": -14.0, "total with 12 outer waters": -25.0}, "species": [{"species": "[Hf(C₂H₃O₂)(OH)(H₂O)₄]²⁺", "spin": "singlet", "coordination_number": 7, "shape": "pentagonal bipyramidal", "opposite_each_other": ["H₂O and OH", "H₂O and carboxyl O of C₂H₃O₂"], "bonds_to_the_centre": [{"donor": "carboxyl O of C₂H₃O₂", "B3LYP-D4_lengths_Å": [2.217, 2.222], "ωB97M-V_bond_orders": [0.42, 0.42]}, {"donor": "OH", "B3LYP-D4_lengths_Å": [1.909], "ωB97M-V_bond_orders": [1.11]}, {"donor": "H₂O", "B3LYP-D4_lengths_Å": [2.217, 2.219, 2.248, 2.25], "ωB97M-V_bond_orders": [0.41, 0.41, 0.39, 0.35]}], "ωB97M-V_charges_e": {"Hf": 1.8, "C₂H₃O₂": -0.44, "H₂O, on average": 0.24, "OH": -0.31}, "most_positive_proton": {"on": "O", "ωB97M-V_charge_e": 0.454, "B3LYP-D4_bond_length_Å": 0.973}, "ωB97M-V_levels_eV": {"highest filled": -11.699, "lowest empty": 0.396}, "ωB97M-V_dipole_D": 13.21, "ωB97M-V_SMD_solvation_energy_kJ_per_mol": -922.5, "CCSD_T1_diagnostic": 0.0147, "B3LYP-D4_zero_point_energy_kJ_per_mol": 420.0, "symmetry_number": 1, "searched": {"relaxations by the learned potential": 352, "constitutions ranked by DFT": 38, "forms that DFT began to relax": 10}, "other_forms": [{"form": "[Hf(C₂H₃O₂)(OH)(H₂O)₅]²⁺", "spin": "singlet", "shape": "dodecahedral", "donors": {"carboxyl O of C₂H₃O₂": 2, "OH": 1, "H₂O": 5}, "free_energy_above_it_with_no_outer_waters_kJ_per_mol": {"ωB97M-V": 7.1, "PBE0-D3(BJ)": 13.7, "r²SCAN-D4": 6.1, "LC-ωPBE-D3(BJ)": 13.8}}, {"form": "[Hf(C₂H₃O₂)(OH)(H₂O)₅]²⁺", "spin": "singlet", "shape": "pentagonal bipyramidal", "donors": {"carboxyl O of C₂H₃O₂": 1, "H₂O": 5, "OH": 1}, "free_energy_above_it_with_no_outer_waters_kJ_per_mol": {"ωB97M-V": 17.3, "PBE0-D3(BJ)": 14.1, "r²SCAN-D4": 12.7, "LC-ωPBE-D3(BJ)": 18.4}}], "forms_compared_with_outer_waters": {"about": "Each is from its own search, and as DFT left it. Their free energies are by ωB97M-V and the learned potential's vibrations, and are unsure by about 10 kJ/mol. ", "forms": [{"form": "[Hf(C₂H₃O₂)(OH)(H₂O)₄]²⁺", "spin": "singlet", "shape": "pentagonal bipyramidal", "donors": {"carboxyl O of C₂H₃O₂": 2, "H₂O": 4, "OH": 1}, "free_energy_kJ_per_mol": 0}, {"form": "[Hf(C₂H₃O₂)(OH)(H₂O)₅]²⁺", "spin": "singlet", "shape": "dodecahedral", "donors": {"carboxyl O of C₂H₃O₂": 2, "OH": 1, "H₂O": 5}, "free_energy_kJ_per_mol": 2}]}, "its_clusters_with_outer_waters": [{"hydrogen_bonds_given_to_the_outer_waters": 9, "hydrogen_bonds_taken_from_them": 2, "ωB97M-V_charge_on_them_e": 0.68, "B3LYP-D4_bonds_to_the_centre_Å": {"carboxyl O of C₂H₃O₂": [2.254, 2.265], "OH": [1.943], "H₂O": [2.175, 2.198, 2.221, 2.233]}, "ωB97M-V_chemical_potential_less_that_with_no_outer_waters_kJ_per_mol": -49.3}]}, {"species": "C₂H₄O₂", "spin": "singlet", "the_ligands'_movable_protons_are_on": {"carboxyl O": 1}, "most_positive_proton": {"on": "O", "ωB97M-V_charge_e": 0.427, "B3LYP-D4_bond_length_Å": 0.976}, "ωB97M-V_most_negative_donor's_charge_e": -0.61, "ωB97M-V_levels_eV": {"highest filled": -10.77, "lowest empty": 0.988}, "ωB97M-V_dipole_D": 2.73, "ωB97M-V_SMD_solvation_energy_kJ_per_mol": -27.4, "CCSD_T1_diagnostic": 0.0145, "B3LYP-D4_zero_point_energy_kJ_per_mol": 159.4, "symmetry_number": 1, "searched": {"relaxations by the learned potential": 132, "constitutions ranked by DFT": 1, "forms that DFT began to relax": 3}, "its_clusters_with_outer_waters": [{"hydrogen_bonds_given_to_the_outer_waters": 1, "hydrogen_bonds_taken_from_them": 2, "ωB97M-V_charge_on_them_e": 0.03, "ωB97M-V_chemical_potential_less_that_with_no_outer_waters_kJ_per_mol": 9.3}, {"hydrogen_bonds_given_to_the_outer_waters": 1, "hydrogen_bonds_taken_from_them": 3, "ωB97M-V_charge_on_them_e": -0.03, "ωB97M-V_chemical_potential_less_that_with_no_outer_waters_kJ_per_mol": 13.1}, {"hydrogen_bonds_given_to_the_outer_waters": 1, "hydrogen_bonds_taken_from_them": 2, "ωB97M-V_charge_on_them_e": 0.03, "ωB97M-V_chemical_potential_less_that_with_no_outer_waters_kJ_per_mol": 9.5}]}, {"species": "[Hf(C₂H₃O₂)₂(H₂O)₄]²⁺", "spin": "singlet", "coordination_number": 8, "shape": "dodecahedral", "bonds_to_the_centre": [{"donor": "carboxyl O of C₂H₃O₂", "B3LYP-D4_lengths_Å": [2.209, 2.217, 2.231, 2.237], "ωB97M-V_bond_orders": [0.43, 0.43, 0.42, 0.41]}, {"donor": "H₂O", "B3LYP-D4_lengths_Å": [2.194, 2.197, 2.234, 2.239], "ωB97M-V_bond_orders": [0.44, 0.44, 0.41, 0.4]}], "ωB97M-V_charges_e": {"Hf": 1.84, "C₂H₃O₂, on average": -0.43, "H₂O, on average": 0.26}, "most_positive_proton": {"on": "O", "ωB97M-V_charge_e": 0.458, "B3LYP-D4_bond_length_Å": 0.972}, "ωB97M-V_levels_eV": {"highest filled": -11.531, "lowest empty": 0.446}, "ωB97M-V_dipole_D": 10.42, "ωB97M-V_SMD_solvation_energy_kJ_per_mol": -873.0, "CCSD_T1_diagnostic": 0.0147, "B3LYP-D4_zero_point_energy_kJ_per_mol": 524.9, "symmetry_number": 1, "searched": {"relaxations by the learned potential": 220, "constitutions ranked by DFT": 32, "forms that DFT began to relax": 9}, "other_forms": [{"form": "[Hf(C₂H₃O₂)(C₂H₄O₂)(OH)(H₂O)₅]²⁺", "spin": "singlet", "shape": "square antiprismatic", "donors": {"carboxyl O of C₂H₄O₂": 1, "carboxyl O of C₂H₃O₂": 1, "OH": 1, "H₂O": 5}, "the_ligands'_movable_protons_are_on": {"carboxyl O": 1}, "free_energy_above_it_with_no_outer_waters_kJ_per_mol": {"ωB97M-V": 28.0, "PBE0-D3(BJ)": 22.3, "r²SCAN-D4": 18.1, "LC-ωPBE-D3(BJ)": 31.0}}, {"form": "[Hf(C₂H₃O₂)₂(H₂O)₆]²⁺", "spin": "singlet", "shape": "dodecahedral", "donors": {"carboxyl O of C₂H₃O₂": 2, "H₂O": 6}, "free_energy_above_it_with_no_outer_waters_kJ_per_mol": {"ωB97M-V": 31.1, "PBE0-D3(BJ)": 26.1, "r²SCAN-D4": 24.1, "LC-ωPBE-D3(BJ)": 34.0}}], "B3LYP-D4_harmonic_wavenumbers_cm⁻¹": "25 52 62 64 80 84 94 94 107 126 136 144 152 173 181 189 208 208 215 227 234 241 247 273 290 299 302 362 378 384 407 493 494 580 596 609 614 623 710 719 731 984 985 1011 1011 1050 1051 1347 1348 1378 1380 1414 1415 1499 1500 1525 1529 1552 1560 1572 1604 3045 3046 3134 3135 3180 3180 3722 3724 3724 3728 3800 3801 3805 3809", "B3LYP-D4_atoms_Å": "Hf 0.000 0.000 0.000; O 2.122 0.330 -0.521; C 2.370 1.000 0.540; C 3.732 1.505 0.854; O 1.375 1.171 1.320; H 3.683 2.352 1.549; H 4.262 1.774 -0.070; H 4.286 0.682 1.338; O 0.399 -1.778 -1.262; C 0.248 -1.135 -2.358; C 0.409 -1.781 -3.686; O -0.085 0.090 -2.227; H 0.739 -1.047 -4.433; H 1.104 -2.628 -3.623; H -0.581 -2.163 -3.990; O -1.177 0.590 1.811; O -0.696 2.012 -0.529; O 0.528 -1.629 1.375; O -2.066 -0.819 -0.230; H -1.841 -0.004 2.201; H -0.707 1.021 2.546; H -0.768 2.741 0.111; H -0.589 2.393 -1.417; H 1.045 -2.401 1.086; H 0.701 -1.484 2.321; H -2.838 -0.232 -0.150; H -2.295 -1.509 -0.875", "forms_compared_with_outer_waters": {"about": "Each is from its own search, and as DFT left it. Their free energies are by ωB97M-V and the learned potential's vibrations, and are unsure by about 10 kJ/mol. ", "forms": [{"form": "[Hf(C₂H₃O₂)₂(H₂O)₄]²⁺", "spin": "singlet", "shape": "dodecahedral", "donors": {"carboxyl O of C₂H₃O₂": 4, "H₂O": 4}, "free_energy_kJ_per_mol": 0}, {"form": "[Hf(C₂H₃O₂)(C₂H₄O₂)(OH)(H₂O)₅]²⁺", "spin": "singlet", "shape": "dodecahedral", "donors": {"carboxyl O of C₂H₄O₂": 1, "carboxyl O of C₂H₃O₂": 1, "OH": 1, "H₂O": 5}, "the_ligands'_movable_protons_are_on": {"carboxyl O": 1}, "free_energy_kJ_per_mol": 16}]}, "its_clusters_with_outer_waters": [{"hydrogen_bonds_given_to_the_outer_waters": 8, "hydrogen_bonds_taken_from_them": 2, "ωB97M-V_charge_on_them_e": 0.68, "B3LYP-D4_bonds_to_the_centre_Å": {"carboxyl O of C₂H₃O₂": [2.238, 2.268, 2.282, 2.293], "H₂O": [2.159, 2.17, 2.179, 2.182]}, "ωB97M-V_chemical_potential_less_that_with_no_outer_waters_kJ_per_mol": -61.7}], "the_first_cluster's_B3LYP-D4_atoms_Å": "Hf 0.000 0.000 0.000; O 1.912 0.781 -0.863; C 2.328 1.250 0.251; C 3.654 1.917 0.370; O 1.553 1.088 1.245; H 3.703 2.532 1.277; H 3.860 2.518 -0.527; H 4.423 1.128 0.431; O 0.465 -1.521 -1.637; C 0.012 -0.786 -2.578; C 0.032 -1.237 -3.999; O -0.455 0.338 -2.222; H -0.358 -0.458 -4.664; H 1.063 -1.501 -4.280; H -0.577 -2.150 -4.088; O -0.880 0.255 1.981; O -0.926 1.959 -0.116; O 0.923 -1.670 1.009; O -1.912 -1.019 -0.235; H -1.754 -0.111 2.303; H -0.351 0.554 2.771; H -1.633 2.251 0.526; H -1.080 2.422 -0.989; H 0.830 -2.629 0.744; H 1.087 -1.651 2.004; H -2.756 -0.526 -0.019; H -2.005 -1.973 0.060; O 1.415 -1.640 3.589; H 1.105 -0.765 3.923; H 0.886 -2.298 4.066; O -1.189 2.974 -2.560; H -2.093 3.179 -2.845; H -1.010 2.074 -2.896; O -3.212 -0.599 2.886; H -3.757 -0.482 2.080; H -3.150 -1.575 3.055; O -2.906 -3.275 3.160; H -2.563 -3.457 2.253; H -2.176 -3.498 3.757; O -2.049 -3.544 0.549; H -1.129 -3.902 0.471; H -2.606 -4.116 -0.001; O -1.313 1.706 5.954; H -1.144 2.576 6.346; H -2.058 1.845 5.319; O -2.991 2.669 1.402; H -3.062 2.492 2.374; H -3.333 3.564 1.261; O 1.434 -4.058 -2.136; H 2.396 -4.041 -2.256; H 1.167 -3.113 -2.060; O 0.517 0.893 4.159; H -0.091 1.219 4.877; H 1.174 1.591 4.018; O -3.267 1.868 4.024; H -3.338 0.917 3.762; H -4.140 2.107 4.373; O 0.568 -4.230 0.395; H 0.988 -4.887 0.971; H 0.956 -4.347 -0.513; O -4.086 0.338 0.429; H -3.827 1.261 0.667; H -4.854 0.402 -0.158"}], "run_times": ["a search by a learned potential (OrbMol-v2, with a cheap continuum), with single points and forces by B3LYP-D4 in C-PCM water in PySCF, 2 runs (28 to 31 atoms): 896 to 971 s each on 8 vCPUs (AMD EPYC, Intel Xeon).", "relaxation of the likeliest forms by B3LYP-D4 in C-PCM water, in PySCF, 2 runs (25 to 28 atoms): 234 to 944 s each on 8 vCPUs (AMD EPYC, Intel Xeon).", "a search by a learned potential (OrbMol-v2, with a cheap continuum), with single points by B3LYP-D4 in C-PCM water in PySCF, 2 runs (3 to 8 atoms): 18 to 58 s each on 8 vCPUs (AMD EPYC).", "relaxation of the likeliest forms by B3LYP-D4 in C-PCM water, in PySCF, 2 runs (3 to 8 atoms): 17 to 38 s each on 4 vCPUs (AMD EPYC).", "vibrations by B3LYP-D4 in C-PCM water, in PySCF, 2 runs (3 to 8 atoms): 5 to 56 s each on 4 vCPUs (AMD EPYC).", "def2-TZVPD single points in PySCF, in four functionals in SMD water, and in ωB97M-V also in C-PCM and a vacuum, 8 runs (3 to 28 atoms): 11 to 1,563 s each on 4 vCPUs (AMD EPYC, Intel Xeon).", "vibrations by B3LYP-D4 in C-PCM water, in PySCF, 4 runs (22 to 27 atoms): 706 to 1,082 s each on 16 vCPUs (AMD EPYC, Intel Xeon).", "a search of outer waters by a learned potential (OrbMol-v2, with a cheap continuum), 7 runs (44 to 69 atoms): 580 to 1,401 s each on 32 vCPUs (AMD EPYC, Intel Xeon).", "relaxation with outer waters by B3LYP-D4 in C-PCM water, in PySCF, 7 runs (44 to 61 atoms): 288 to 1,100 s each on 16 vCPUs (AMD EPYC).", "a search of outer waters by a learned potential (OrbMol-v2, with a cheap continuum), with a closed-shell stand-in for the centre, 4 runs (58 to 69 atoms): 1,410 to 2,008 s each on 32 vCPUs (AMD EPYC, Intel Xeon).", "def2-TZVPD single points in PySCF, in three functionals in SMD water, 4 runs (58 to 69 atoms): 921 to 1,430 s each on 32 vCPUs (AMD EPYC, Intel Xeon).", "vibrations with outer waters by B3LYP-D4 in C-PCM water, in PySCF, 9 runs (44 to 63 atoms): 1,165 to 4,047 s each on 32 vCPUs (AMD EPYC, Intel Xeon).", "def2-TZVPD single points in PySCF, in three functionals in SMD water, 3 runs (44 atoms): 1,020 to 1,484 s each on 8 vCPUs (AMD EPYC, Intel Xeon).", "a search by a learned potential (OrbMol-v2, with a cheap continuum), with single points and forces by B3LYP-D4 in C-PCM water in PySCF (36 atoms): 886 s on 16 vCPUs (Intel Xeon).", "relaxation of the likeliest forms by B3LYP-D4 in C-PCM water, in PySCF (36 atoms): 1,172 s on 16 vCPUs (Intel Xeon).", "def2-TZVPD single points in PySCF, in four functionals in SMD water, and in ωB97M-V also in C-PCM and a vacuum, 4 runs (27 to 33 atoms): 757 to 1,255 s each on 8 vCPUs (AMD EPYC, Intel Xeon).", "vibrations by B3LYP-D4 in C-PCM water, in PySCF, 2 runs (33 atoms): 1,090 to 1,430 s each on 32 vCPUs (AMD EPYC).", "relaxation with outer waters by B3LYP-D4 in C-PCM water, in PySCF, 4 runs (63 to 69 atoms): 861 to 1,986 s each on 32 vCPUs (AMD EPYC, Intel Xeon)."]}